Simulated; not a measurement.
{"formula": "PbNbF6", "space_group": "C2/m", "property": "magnetic ground state among collinear orders", "method": {"name": "r²SCAN", "program": "dft", "known_error": "On insulators without a U in our tests, it told rightly whether a magnet has a net moment or is an antiferromagnet in 124 of 135, missed measured ordered moments by 0.4 μB on average, and gave an order to 9 of 22 that really have none. Its competing phases and elements may have used any of our builds. Put on one zero, their energies agreed within 0.13 meV per atom in nine of ten, but about one magnetic run in fifty ended in another state."}, "notes": ["The moments are spins alone, and a site's is that within a sphere whose radius is about 0.4 of its atom's shortest bond. That holds only a third to three quarters of a 4d or 5d ion's spin.", "The values with spin–orbit coupling rest on a further run, with no atom moved and the spins started along c. All the others leave it out.", "With spin–orbit coupling a gap in r²SCAN is usually too narrow, so it needn't be nearer the real one than the gap without."], "caution": "Some of these results are doubtful; see the notes after them.", "structure": {"cell": {"a": 9.938, "b": 6.377, "c": 5.896, "beta": 122.01}, "sites": [["Pb", "2a", 0, 0, 0], ["Nb", "2d", 0, 0.5, 0.5], ["F", "4i", 0.2847, 0, 0.1655], ["F", "8j", 0.0536, 0.2731, 0.3327]], "relaxed_in": "r²SCAN", "starting_structure": "a calculated one, made by putting other elements into a structure from the Materials Project or the Crystallography Open Database and relaxing it with the learned potential PET-OMat"}, "values": {"magnetic_order": "ferromagnetic", "kind_of_order_is_decided_in_this_method": false, "net_moment_μB_per_formula_unit": 1.0, "magnetisation_T": 0.074, "site_moments_μB": {"Nb": 0.49}, "with_spin_orbit": {"sizes_of_spin_moments_μB": {"Nb": 0.48}, "net_spin_moment_μB_per_formula_unit": 0.99}, "without_it_on_the_same_k_points": {"sizes_of_spin_moments_μB": {"Nb": 0.49}, "net_spin_moment_μB_per_formula_unit": 1.0}, "list_of_orders_from_another_structure_or_filling": [{"order": "spins opposed in 7/12 of the Nb–Nb pairs at 6.27 Å", "energy_meV_per_magnetic_atom": -197}, {"order": "spins opposed in half of the Nb–Nb pairs at 6.27 Å", "energy_meV_per_magnetic_atom": -193}, {"order": "spins opposed in 2/3 of the Nb–Nb pairs at 6.27 Å", "energy_meV_per_magnetic_atom": -185}, {"order": "parallel spins", "energy_meV_per_magnetic_atom": 0}]}, "ground_state": {"method": "r²SCAN", "program": "dft", "energy_above_hull_meV_per_atom": 76}, "notes_on_the_results": {"notes": ["By their coarse meshes of k-points, the list's energies can be several meV off.", "The crystal's relaxation began in space group Fm-3m with 8 atoms in the primitive cell, and didn't keep that symmetry.", "The magnetic order is undecided, since the lowest states are too close to rank with confidence. One of them has opposed spins and no net moment, and the values are for another.", "This is the lowest state found from nine collinear starts. The list's distances and energies, per Nb, are from rougher runs with fewer k-points, on the structure to which parallel spins first relaxed. With the two compared states relaxed and with the full k-points, the best other state lies 0.1 meV per Nb higher. The gap depends on the order: in r²SCAN and on the same k-points, another state, with opposed spins and no net moment, has a gap that is 0.13 eV wider. The list leaves out the state without moments, which lies at +268. In the list, the state at 0 is a metal.", "Parallel spins gain 279 meV per Nb on leaving the crystal's symmetry, under which the electrons share a degenerate level's orbitals equally. That comes from filling some of those orbitals rather than others, together with the distortion, and mostly from the filling if the atoms hardly move.", "The list is from before parallel spins gained 279 meV per Nb, so its differences hold much of that gain, and aren't couplings of the spins.", "Without a U, the gap in r²SCAN of a compound with moments on an open d shell can be several times too narrow."]}}